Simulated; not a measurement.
{"formula": "BaBr2", "space_group": "Pnma", "property": "relaxed structure and ground state", "method": {"name": "rev-vdW-DF2", "program": "VASP 6.6.1", "in_general": "The crystal is relaxed with density functional theory in VASP, a plane-wave PAW code, using rev-vdW-DF2, a nonlocal van der Waals functional, with spin. DFT starts from a learned potential's guess (PET-MAD or PET-OMat) where that lies near the starting structure, and from the starting structure too where the guess goes far. A few collinear magnetic orders are tried wherever a moment survives, and the relaxation keeps the starting symmetry unless such an order lowers it. All this is at 0 K, for perfectly ordered crystals, without zero-point energy, spin–orbit coupling or a Hubbard U. VASP gives the energies, forces and stresses, and our own optimiser moves the atoms and the cell, with the stress corrected for the finite cutoff."}, "structure": {"cell": {"a": 8.23, "b": 4.931, "c": 9.925}, "sites": [["Ba", "4c", 0.2482, 0.25, 0.1192], ["Br", "4c", 0.029, 0.25, 0.8297], ["Br", "4c", 0.1435, 0.25, 0.4305]], "relaxed_in": "rev-vdW-DF2", "starting_structure": "a measured one from the Crystallography Open Database", "before_relaxation": {"space_group": "Pnma", "cell": {"a": 8.276, "b": 4.956, "c": 9.919}, "sites": [["Ba", "4c", 0.2447, 0.25, 0.1149], ["Br", "4c", 0.0284, 0.25, 0.8401], ["Br", "4c", 0.1422, 0.25, 0.4272]]}}, "values": {"volume_Å3_per_atom": 33.56, "density_g_per_cm3": 4.9, "formation_energy_eV_per_atom": -2.317, "band_gap_eV": 4.14, "least_direct_gap_eV": 4.14, "magnetic_order": "none"}, "measured": ["Measured at an unlisted temperature: a = 8.276 Å, b = 4.956 Å and c = 9.919 Å (Brackett et al., Journal of Physical Chemistry 67, 2132, 1963; COD 1527183). The relaxed volume is 1.0% smaller. In the measured cell, the relaxed fractional coordinates put every atom within 0.11 Å of its measured place."], "notes_on_the_results": {"notes": ["Relaxed BaBr₂: space group Pnma, 12 atoms in the primitive cell, 33.56 Å³ per atom, 4.90 g/cm³", "Neighbours: Ba has 9 Br at 3.21 to 3.72 Å. Br1 has 5 Ba (1 at 3.39, 2 at 3.40 and 2 at 3.72 Å). Br2 has 4 Ba (1 at 3.21, 2 at 3.22 and 1 at 3.29 Å).", "Formation energy: −2.317 eV per atom, from bcc Ba (space group Im-3m) and solid Br₂ (space group Cmce).", "Magnetism: no moments survive from a start with parallel spins.", "Band gap (rev-vdW-DF2): 4.14 eV, direct, at Γ."]}, "run_times": {"this_calculation": ["VASP, rev-vdW-DF2 single point, 2 runs (12 atoms): 58 s (12 k-points, spin-polarised, light settings) and 77 s (48 k-points) on 16 vCPUs.", "The learned potential PET-OMat, finite-difference Hessian to precondition DFT's relaxation (12 atoms): 9 s on 4 vCPUs (AMD EPYC).", "VASP, rev-vdW-DF2 relaxation (12 atoms, 12 k-points, 4 steps): 1.9 min on 16 vCPUs (AMD EPYC).", "VASP, rev-vdW-DF2 single point with band energies (12 atoms, 24 k-points, bands at 68 k-points): 2.6 min on 16 vCPUs (Intel Xeon).", "Together these used 1.8 vCPU-hours."]}}